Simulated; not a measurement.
{"formula": "Y2SeF4", "space_group": "R-3m", "property": "refractive index and optical absorption", "method": {"name": "r²SCAN by independent particles, moved to HSE06's gap, without excitons, local fields, phonons or spin–orbit coupling", "program": "dft", "known_error": "In our tests on 54 crystals with direct gaps over 1.2 eV, it missed the refractive index measured below the gap by 3% on average, while Abbe numbers were about a quarter too high, and absorption near the edge was often only half the measured."}, "notes": ["Coordinates of k are in the reciprocal axes of the conventional cell.", "The remaining notes are on the crystal's structure and ground state.", "The gap of a halide in r²SCAN is typically 25 to 35% too narrow, by our tests."], "caution": "Some of these results are doubtful; see the notes after them.", "values": {"refractive_index_at_long_wavelengths": 2.04, "electronic_permittivity": 4.14, "refractive_index_at_589_nm": 2.1, "birefringence_at_long_wavelengths": 0.005, "birefringence_at_589_nm": 0.001, "abbe_number": 23, "onset_of_direct_absorption_at_1_per_μm_eV": 4.3, "onset_above_band_gap_eV": 0.04, "onset_of_direct_absorption_at_10_per_μm_eV": 4.66, "direct_absorption_at_589_nm_per_μm": 0, "efficiency_of_an_ideal_solar_cell_0.5_μm_thick_by_direct_absorption_percent": 0.0}, "structure": {"cell": {"a": 3.949, "c": 22.262}, "sites": [["Y", "6c", 0, 0, 0.2418], ["Se", "3a", 0, 0, 0], ["F", "6c", 0, 0, 0.1401], ["F", "6c", 0, 0, 0.4315]], "relaxed_in": "r²SCAN", "starting_structure": "a guess, made by putting other elements into another crystal's structure, and relaxing or resizing it with learned potentials"}, "ground_state": {"method": "r²SCAN", "program": "dft", "energy_above_hull_meV_per_atom": 22, "magnetic_order": "none"}, "notes_on_the_results": {"notes": ["Every transition is moved up by 0.50 eV, which makes the least direct gap 4.26 eV, as in HSE06. That is also its band gap.", "The transition across r²SCAN's least direct gap, at the zone-boundary point k = (0, 0, 1.5), is allowed: its Kane energy 2|p|²/m is 3.27 eV, as a mean over polarisations (4.9 across c and 0.00 along c). That is summed over the 2 transitions within about 0.03 eV of the lowest.", "Some polarisation reaches 1 per μm at 4.28 eV, and at 4.60 eV all of them do, a spread of 0.33 eV. By axis, it is first reached at 4.28 eV across c and 4.60 eV along c.", "Up to 11 eV, the mean ε₂, smoothed by 0.1 eV, has peaks of 7.4 at 6.3 eV and 8.3 at 6.8 eV.", "Spin–orbit coupling, which is left out, narrows the least direct gap by 0.14 eV, and may move the onsets by as much.", "The onsets share the error of HSE06's gap. In our tests on crystals other than halides to which it gave 4 to 6 eV, HSE06 missed 14 measured band gaps by 0.4 eV on average, nearly always too narrow, and 28 edges of absorption by as much, either way."]}, "run_times": {"this_property": ["HSE06 single point with band energies (7 atoms, 50 k-points, bands at 1 k-point): 8 s on 16 vCPUs (AMD EPYC).", "r²SCAN single point with independent-particle optics (7 atoms, 196 k-points, 65 bands, k·p interpolation between the k-points): 22 s on 4 vCPUs (AMD EPYC).", "r²SCAN single point with independent-particle optics (7 atoms, 196 k-points, 1 k-point for the optics, 23 empty bands): 7 s on 4 vCPUs (AMD EPYC).", "Together these used 4.1 vCPU-minutes."]}}